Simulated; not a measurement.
{"fragment": "Rh(MeCp)", "formula": "RhC6H7", "abbreviations": {"MeCp": "methylcyclopentadienyl, C6H7"}, "face": "Rh(111)", "about": "Part of a network of reactions for the thermal atomic layer deposition of Rh on itself. The slab was cut from the crystal at rev-vdW-DF2's lattice (a = 3.811 Å), and is 6.6 Å thick, with its lowest 50% of atoms held. In rev-vdW-DF2's tests of this slab with Cl, CO and an adatom, a finer k-mesh than the energies' moved an energy of adsorption by up to 0.01 eV (0.6%), a wider cell (where the site was the same) by 0.04 eV (2.1%), and more held layers by 0.06 eV (3.0%), where the percentages are of those energies' mean size. The clean slab has no moment in rev-vdW-DF2, but r²SCAN+rVV10 has a magnetic state that is 3 meV an atom lower, which isn't used.", "method": "Plane-wave PAW DFT. rev-vdW-DF2 made the structures and vibrations, from starts that learned potentials proposed, and r²SCAN+rVV10, optB88-vdW and RPBE are single points on those structures. optB88-vdW is close kin to rev-vdW-DF2, so their agreement shows little, and RPBE has no dispersion, so it binds large fragments too weakly. A star marks what is adsorbed. Each fragment is alone in its cell on a clean face, where a film that grows is crowded and rough. Energies are electronic, with no zero-point energy unless they say so. The slab is Rh64, with its lowest 32 atoms held, in a cell of 1.01 nm² by 25 Å, with a dipole correction. Its k-mesh is 2×2 shifted for structures and 3×3 shifted for energies, which are extrapolated from a Gaussian smearing of 0.2 eV. Each energy had a search for lower electronic states. rev-vdW-DF2's also tested for a magnet, and the other methods have spin only where it found one. Free molecules and solids were relaxed in rev-vdW-DF2 too, in cells and meshes of their own, and each method has one cutoff for them and the slab. Atoms count as bonded within 1.22 times the sum of their covalent radii plus 0.1 Å, and hollows of different stacking aren't told apart. Wavenumbers are with the slab held still, so by the reduced mass the stretch of a bond to one of its atoms is too low, by up to about half where that atom is much the lighter.", "search": "The learned potential PET-MAD relaxed 112 starts, which were made by docking it at random sites. It then tried 96 changes to the lowest. Another learned potential relaxed 144 more starts. DFT relaxed 4 of the proposed structures.", "known_errors": ["Against 9 binding energies of H, O and small molecules on Ru, Rh and Ir, derived from measurements, the mean absolute error was 0.33 eV (29% of the mean size) in rev-vdW-DF2, 0.49 (43%) in r²SCAN+rVV10, 0.33 (29%) in optB88-vdW and 0.29 (25%) in RPBE. In rev-vdW-DF2, all of them were too strong. RPBE's error is mostly that of NH₃ and two alkanes, which it binds too weakly or not at all. In rev-vdW-DF2, 7 differences between them of over 0.2 eV (0.61 on average) were 25% off, and 100% had the right sign. So rev-vdW-DF2 missed our pass mark (0.2 eV and 25%, with differences under 50% off and 85% right in sign). Trends between faces are barely tested. No measured case had a halogen, a precursor or a large ligand, or was on Mo or a compound.", "In all 26 whole reactions that were checked against tabulated enthalpies (of metal halides, carbonyls and RuO₄), all four methods put the way from the gaseous precursor to the film too far uphill, by a mean 1.6 to 1.9 eV a molecule (47% to 57% of the mean size). Their spread doesn't show this error, and how it's shared among the steps is unknown.", "A random 75 early fragments were searched again, about three times as hard and from another seed. In rev-vdW-DF2 that found a state over 0.1 eV lower (3% of a mean formation energy) in 6 of them, by at most 0.8 eV. The larger ones among them had had about 50 to 65 starts on PET-MAD, where later ones have 112."], "first_starts_that_became_something_else_on_PET-MAD": {"Rh(cyclo[C(CH3)CCHCHCH])* + H*": 1}, "formation_energy_eV": {"reaction": "Rh(solid) + 6 CH4(g) → Rh(MeCp)* + 8.5 H2(g)", "rev-vdW-DF2": 5.42, "r²SCAN+rVV10": 6.02, "optB88-vdW": 5.36, "RPBE": 6.88, "range": "1.52 eV, 26% of their mean size (0.66 eV without RPBE)", "signs": "agree"}, "in_rev-vdW-DF2": {"bonded": "Rh to 3 Rh", "bonds_to_the_slab_Å": {"Rh1–Rh(s)": [2.52, 2.53, 2.54]}, "own_bonds_Å": {"Rh1–C6": 2.22, "C2–C6": 1.49, "Rh1–C7": 2.21, "C6–C7": 1.44, "Rh1–C9": 2.2, "C7–C9": 1.43, "Rh1–C11": 2.2, "C9–C11": 1.43, "Rh1–C13": 2.21, "C6–C13": 1.44, "C11–C13": 1.43}, "bader_charge_e": 0.28, "bader_charges_e": {"Rh1": 0.25, "C2": 0.04, "C6": -0.05, "C7": -0.09, "C9": -0.07, "C11": -0.08, "C13": -0.08}, "work_function_eV": {"clean": 5.43, "with_it": 4.31}, "d_band_centre_of_the_bonded_atoms_when_clean_eV": -1.77, "largest_move_of_a_slab_atom_Å": 0.09, "wavenumbers_cm-1": "33 46 48 79 87 135 158 194 299 326 350 357 546 564 609 793 801 805 842 876 899 961 1011 1012 1027 1040 1218 1218 1316 1347 1366 1375 1427 1433 1454 2929 2990 3017 3131 3135 3144 3154", "poses_and_their_eV_above_it_on_the_structures_mesh": [["Rh to 3 Rh", 0.0], ["Rh to 3 Rh", 0.08]], "structure_Å": "Rh1 0.00 0.00 1.95; C2 -0.80 2.66 3.77; H3 -0.07 3.30 3.24; H4 -0.88 3.02 4.81; H5 -1.77 2.78 3.28; C6 -0.36 1.24 3.76; C7 1.00 0.76 3.77; H8 1.89 1.39 3.72; C9 0.98 -0.67 3.80; H10 1.85 -1.33 3.78; C11 -0.39 -1.10 3.82; H12 -0.74 -2.12 3.83; C13 -1.21 0.08 3.80; H14 -2.30 0.10 3.77; Rh(s) -1.43 -0.80 0.03; Rh(s) 1.41 -0.81 0.02; Rh(s) -0.02 1.64 0.02"}, "run_times": ["a search for a fragment's poses with the learned potential PET-MAD (78 atoms): 486 s on 16 vCPUs (Intel Xeon).", "relaxations with a learned potential, and not DFT (78 atoms): 21 s on one shared H100.", "rev-vdW-DF2 relaxation of a slab, 5 runs (64 to 78 atoms): 27 to 1,172 s each on 16 vCPUs (AMD EPYC, Intel Xeon).", "rev-vdW-DF2 single point on a slab, with a search for lower electronic states, 3 runs (64 to 78 atoms): 18 to 339 s each on 16 vCPUs (AMD EPYC).", "r²SCAN+rVV10 single point on a slab, with a search for lower electronic states, 2 runs (64 to 78 atoms): 101 to 132 s each on 16 vCPUs (AMD EPYC).", "optB88-vdW single point on a slab, with a search for lower electronic states, 2 runs (64 to 78 atoms): 40 to 129 s each on 16 vCPUs (AMD EPYC, Intel Xeon).", "RPBE single point on a slab, with a search for lower electronic states, 2 runs (64 to 78 atoms): 29 to 38 s each on 16 vCPUs (AMD EPYC).", "rev-vdW-DF2 force constants of an adsorbate by finite differences in the DFT code, 3 runs (78 atoms): 326 to 575 s each on 16 vCPUs (AMD EPYC)."]}